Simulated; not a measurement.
{"formula": "V2PtC", "space_group": "P6_3/mmc", "property": "optical response and colour of a metal", "method": {"name": "r²SCAN", "program": "dft", "known_error": "In our tests on 21 metals, its reflectance near 633 nm missed the measured one by 4 percentage points in the median, but by 19 to 28 in copper, TiN and AuAl₂, and in an earlier test by 38 in VN."}, "notes": ["The spectrum is that of independent particles, without local fields or spin–orbit coupling. The free electrons' damping isn't calculated, but taken as 0.1 eV. The transitions between bands are smeared by 0.1 eV, and their lifetimes, which would smooth peaks and dips, are left out.", "A reflectance is a flat surface's at normal incidence, and the colour is that of its mirror reflection in daylight. They and ε are means over polarisations. The film is free-standing and has that mean ε, and the sunlight is AM1.5G. The sphere is far smaller than the wavelength, and a value for a range is a mean over photon energy.", "The lowest plasmon is taken as the first energy at which ε₁ rises through zero with an ε₂ under 2, or under 5 if that zero is sharp. The strongest peak of energy loss can lie far higher. Over 8 eV ε₁ often grazes zero, so the plasmon can be many eV wide, and another zero could have counted. Its energy hasn't been tested against measurement."], "values": {"unscreened_plasma_energy_of_free_electrons_eV": 5.01, "least_unscreened_plasma_energy_over_polarisations_eV": 3.6, "polarisation_of_plasmon_and_onset": "across c", "lowest_plasmon_eV": 11.77, "interband_onset_eV": null, "reflectance_percent": {"450 nm": 56, "550 nm": 67, "633 nm": 68, "650 nm": 67}, "permittivity_at_633_nm": {"ε1": -6.9, "ε2": 40}, "interband_ε2": {"0.5 eV": 55, "0.75 eV": 41, "1 eV": 49, "1.25 eV": 34, "1.5 eV": 31, "2 eV": 38, "3 eV": 15, "5 eV": 12}, "plasmonic_quality_−ε1/ε2_at_633_nm": 0.17, "colour_CIELAB": {"L*": 85, "a*": -1, "b*": 9, "C*": 9}, "sunlight_absorbed_by_an_opaque_piece_percent": 36, "daylight_through_a_10_nm_film_percent": 15, "width_of_hyperbolic_range_eV": 0.0, "absorption_of_a_small_sphere_in_water_um2_per_um3": {"400 to 700 nm": 12, "700 to 1350 nm": 3.8}, "mean_interband_ε2_from_800_to_2500_nm": 41}, "structure": {"cell": {"a": 2.881, "c": 13.033}, "sites": [["V", "4f", "1/3", "2/3", 0.5849], ["Pt", "2c", "1/3", "2/3", 0.25], ["C", "2a", 0, 0, 0]], "relaxed_in": "r²SCAN", "starting_structure": "a calculated one, made by putting other elements into a structure from the Materials Project or the Crystallography Open Database and relaxing it with the learned potential PET-OMat"}, "ground_state": {"method": "r²SCAN", "program": "dft", "energy_above_hull_meV_per_atom": 21, "magnetic_order": "none"}, "notes_on_the_results": {"notes": ["The free electrons' plasma energy is 5.01 eV (5.6 across c and 3.6 along c). The plasmon is given for light polarised across c, where the crystal conducts best. That polarisation's ε₁ first rises through zero at 1.42 eV, but with an ε₂ of 29 that is too damped to count as a plasmon. The lowest zero that is sharp, or has little loss, is the plasmon at 11.77 eV.", "Up to 8 eV, the mean ε₂ of the transitions between bands has a local peak of 43 at 1.9 eV. For light polarised across c, the ε₂ of the transitions between bands is already over 1 at 0.3 eV, the lowest energy that is looked at, so no onset is given. A clear window, in which it stays under 1 just above the plasmon, is looked for only where the plasmon lies under 5 eV.", "At 633 nm, depending on the polarisation, it reflects 66% across c and 70% along c, a contrast of 4 points.", "The absorption of a small sphere of it in water has no strong, clear peak between 0.5 and 5 eV, but rises to 42 μm² per μm³ by 5 eV. The sphere's plasmon needs ε₁ near −3.5 and a small ε₂.", "From 3.37 eV to 5.22 eV, ε₁ is negative for one polarisation and positive for another, and that is the widest of several such stretches. But to count as hyperbolic it has to be larger in size than ε₂ in both, and no such range is 0.05 eV wide. Within that stretch it comes nearest at 4.44 eV, where ε is −3.1 + 12i across c and 3.5 + 13i along c."]}, "run_times": {"this_property": ["r²SCAN single point with independent-particle optics (8 atoms, 900 k-points, 113 bands, k·p interpolation between the k-points): 59 s on 4 vCPUs (AMD EPYC)."]}}